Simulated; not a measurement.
{"formula": "Ti2MnAu", "space_group": "P4/mmm", "property": "Mössbauer parameters", "of": {"nucleus": "197Au"}, "method": {"name": "r²SCAN", "program": "dft", "known_error": "Those of linear gold(I) were 11 to 38% too small, and those of square-planar gold(III) up to 1.9 mm/s off, most of all where the measured one is near zero. These runs use the DFT code's usual PAW data, as the ground state did."}, "notes": ["The hyperfine field rests on the calculated magnetic order, leaves out its orbital and dipolar parts, which can be as large, and isn't given as a value. It has hardly been tested at this nucleus, and may be several times off.", "Spin–orbit coupling is left out, which can move the gradients at and beside Au. In our tests it moved some heavy elements' by next to nothing, and Bi's in Bi₂Se₃ by over half.", "The gradients are those of the magnetic state, whose order, uneven filling of the orbitals or slight distortion can give a site a gradient or an asymmetry that the structure's symmetry forbids.", "The line was fitted to shifts from −1.47 to +2.45 mm/s, so one outside that range may be further off.", "The remaining notes are on the crystal's structure and ground state.", "r²SCAN can give a metal moments that are too large, or that the real one lacks, and can choose the wrong order."], "values": {"sites": {"Au": {"isomer_shift_mm_per_s": null, "quadrupole_splitting_mm_per_s": -1.74, "Vzz_1e21_V_per_m2": -16.4, "asymmetry": 0, "Vzz_axis": "along c", "contact_hyperfine_field_T": null}}}, "structure": {"cell": {"a": 2.986, "c": 7.286}, "sites": [["Ti", "2g", 0, 0, 0.2377], ["Mn", "1c", 0.5, 0.5, 0], ["Au", "1d", 0.5, 0.5, 0.5]], "relaxed_in": "r²SCAN", "starting_structure": "a calculated one from the Open Quantum Materials Database"}, "ground_state": {"method": "r²SCAN", "program": "dft", "energy_above_hull_meV_per_atom": 48, "magnetic_order": "antiferromagnetic"}, "notes_on_the_results": {"notes": ["The parameters are for atoms at rest. Velocities are for the γ ray of 77.3 keV. The splitting has the sign of eQVzz, for the ground level's tabulated quadrupole moment Q of +547 mb (Stone, IAEA, INDC(NDS)-0833, 2021).", "At Au the isomer shift comes out as +4.94 mm/s.", "At Au the calculation gives a contact hyperfine field of zero.", "By Löwdin's projections in the DFT code, Au's d orbitals hold 9.58 electrons, and dxy + dx²−y² − (dxz + dyz)/2 − dz² is +0.02, with z along the axis of Vzz. These counts move charge from anions to cations, so they compare only between sites with like neighbours, and to about 0.03 electron. A positive imbalance makes Vzz more positive, but uneven p orbitals, which aren't counted, often outweigh it.", "The isomer shift is against a source in Pt, from the density at the nucleus by a straight line that is fitted to the measured shifts of 12 sites. It misses those by nearly a fifth of their range, so the shift isn't given as a value."]}, "run_times": {"this_property": ["r²SCAN single point with electric field gradients (8 atoms, 2,888 k-points, spin-polarised): 84 s on 16 vCPUs (Intel Xeon).", "r²SCAN single point with electric field gradients on a coarser k-mesh as a check (8 atoms, 1,350 k-points, spin-polarised): 5.1 min on 4 vCPUs (Intel Xeon).", "r²SCAN single point (8 atoms, 768 k-points, spin-polarised): 52 s on 4 vCPUs (AMD EPYC).", "Together these used 46 vCPU-minutes."]}}